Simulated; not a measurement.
{"formula": "Li2ZnSiO4", "space_group": "P2_1/c", "property": "spin–orbit splittings at the band edges", "method": {"name": "r²SCAN with spin–orbit coupling", "program": "dft", "known_error": "In our tests on 11 semiconductors with no atom heavier than tellurium, r²SCAN's split-off energies were typically 5% under the measured ones (in Carrier and Wei, arXiv:cond-mat/0403409), while its gaps are usually too narrow, and its spin splittings have had only one test against measurement (Sakano et al., arXiv:1205.3005)."}, "notes": ["The bands, and so the gap, were made self-consistent with spin–orbit coupling, with no atom moved.", "The crystal has an inversion, which with time reversal keeps every level twofold, so no band's spins are split.", "The remaining notes are on the crystal's structure and ground state.", "A real form can lie above another if it is made at high pressure or temperature. DFT can also misrank two forms, as r²SCAN puts rutile above anatase, and hcp Co above bcc.", "The gap in r²SCAN is typically 20 to 30% too narrow, by our tests."], "caution": "The crystal's structure or ground state is in some doubt; see the notes after the results.", "structure": {"cell": {"a": 5.023, "b": 10.603, "c": 7.97, "beta": 128.45}, "sites": [["Li", "4e", 0.0388, 0.0761, 0.2405], ["Li", "4e", 0.1843, 0.1634, 0.9944], ["Zn", "4e", 0.3099, 0.665, 0.0003], ["Si", "4e", 0.4345, 0.0874, 0.7471], ["O", "4e", 0.1075, 0.0893, 0.7466], ["O", "4e", 0.2443, 0.6604, 0.5388], ["O", "4e", 0.3252, 0.16, 0.5309], ["O", "4e", 0.4489, 0.0574, 0.2453]], "relaxed_in": "r²SCAN", "starting_structure": "a calculated one from the Materials Project"}, "values": {"r²SCAN_gap_without_the_coupling_eV": 4.58, "r²SCAN_gap_with_the_coupling_eV": 4.57, "valence_top_at": "Γ", "conduction_bottom_at": "Γ", "valence_spin_splitting_meV": 0, "valence_spin_splitting_coefficient_α_eV_Å": 0, "conduction_spin_splitting_meV": 0, "conduction_spin_splitting_coefficient_α_eV_Å": 0}, "ground_state": {"method": "r²SCAN", "program": "dft", "energy_above_hull_meV_per_atom": 6, "magnetic_order": "none"}, "notes_on_the_results": {"notes": ["Without the coupling, neither edge is a threefold level that lies clear of the other bands, so no split-off energy is given.", "The remaining notes are on the crystal's structure and ground state.", "The crystal lies 6 meV per atom above another structure of this formula, one from OQMD in space group Pc."]}, "run_times": {"this_property": ["r²SCAN+SOC single point with band energies (32 atoms, 36 k-points, with a search for the band edges over many further k-points): 19 s on 16 vCPUs (AMD EPYC)."]}}